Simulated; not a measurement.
{"formula": "NiAs2O4", "space_group": "P4_2/mbc", "property": "magnetic ground state among collinear orders", "method": {"name": "r²SCAN+U (U = 2.4 eV on Ni)", "program": "dft", "known_error": "On oxides and halides with a U in our tests, it told rightly whether a magnet has a net moment or is an antiferromagnet in 158 of 184, missed measured ordered moments by 0.3 μB on average, and gave an order to 10 of 11 that really have none. Its competing phases and elements may have used any of our builds. Put on one zero, their energies agreed within 0.13 meV per atom in nine of ten, but about one magnetic run in fifty ended in another state."}, "notes": ["The moments are spins alone, and a site's is that within a sphere whose radius is about 0.4 of its atom's shortest bond.", "A label such as O2 counts that element's sites, in the structure's order.", "In our tests on oxides of divalent Mn or Ni, the gap in r²SCAN with a U was mostly too narrow, by up to 1.8 eV."], "caution": "Some of these results are doubtful; see the notes after them.", "values": {"magnetic_order": "antiferromagnetic", "kind_of_order_is_decided_in_this_method": true, "net_moment_μB_per_formula_unit": 0.0, "site_moments_μB": {"Ni": [1.7, -1.7], "O2": [0.06, -0.06]}, "list_of_orders": [{"order": "the ground state's order (spins opposed in none of the Ni–Ni pairs at 2.82 Å and all at 5.84 Å)", "energy_meV_per_magnetic_atom": -7.2}, {"order": "spins opposed in all of the Ni–Ni pairs at 2.82 Å and none at 5.84 Å", "energy_meV_per_magnetic_atom": -4.2}, {"order": "spins opposed in none of the Ni–Ni pairs at 2.82 Å and half at 5.84 Å", "energy_meV_per_magnetic_atom": -3.6}, {"order": "spins opposed in half of the Ni–Ni pairs at 2.82 Å and none at 5.84 Å", "energy_meV_per_magnetic_atom": -2.9}, {"order": "parallel spins", "energy_meV_per_magnetic_atom": 0}]}, "structure": {"cell": {"a": 8.263, "c": 5.642}, "sites": [["Ni", "4d", 0, 0.5, 0.25], ["As", "8h", 0.1709, 0.1848, 0], ["O", "8g", 0.1823, 0.6823, 0.25], ["O", "8h", 0.1368, 0.3917, 0]], "relaxed_in": "r²SCAN+U (U = 2.4 eV on Ni)", "starting_structure": "a calculated one from the Materials Project"}, "ground_state": {"method": "r²SCAN+U", "program": "dft", "energy_above_hull_meV_per_atom": 0}, "notes_on_the_results": {"notes": ["By their coarse meshes of k-points, the list's energies can be several meV off.", "Spins are parallel out to 5.64 Å, and opposed in all of the Ni–Ni pairs at 5.84 Å and in all at 6.49 Å. The spins form alternating (100) layers, 4.1 Å apart.", "This is the lowest state found from 11 collinear starts. The list's distances and energies, per Ni, are from rougher runs with fewer k-points, on the structure relaxed from parallel spins. With the full k-points, and relaxed only where that promised a gain, this state lies 7.2 meV per Ni below parallel spins. Relaxing this order promised next to no gain, so its structure is the one to which the parallel start relaxed. The list leaves out further states, from −2.5 up."]}}